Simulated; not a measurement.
{"formula": "Sr2C2I", "space_group": "P-1", "property": "band gap", "method": {"name": "HSE06, without phonons or spin–orbit coupling, but for the values that name the coupling", "program": "dft", "known_error": "In our tests HSE06 closed several narrow gaps, of up to 0.3 eV, and an optical one of 0.75 eV. A zero can also be false where the real crystal has a lower symmetry."}, "notes": ["The calculation keeps the crystal's symmetry, so it could miss a gap that needs orbitals or charges to order, or atoms to pair."], "values": {"band_gap_eV": 0.0, "band_gap_with_spin_orbit_eV": 0.0}, "structure": {"cell": {"a": 4.413, "b": 7.677, "c": 7.975, "alpha": 78.83, "beta": 76.02, "gamma": 87.79}, "sites": [["Sr", "2i", 0.0261, 0.3458, 0.3234], ["Sr", "2i", 0.3291, 0.1183, 0.7071], ["C", "2i", 0.1282, 0.9791, 0.4491], ["C", "2i", 0.4113, 0.4364, 0.499], ["I", "2i", 0.2894, 0.7354, 0.0077]], "relaxed_in": "r²SCAN+rVV10", "starting_structure": "a calculated one from the Open Quantum Materials Database"}, "ground_state": {"method": "r²SCAN+rVV10", "program": "dft", "energy_above_hull_meV_per_atom": 32, "band_gap_eV": 0.0, "band_gap_with_spin_orbit_eV": 0.0, "magnetic_order": "none"}, "notes_on_the_results": {"notes": ["When HSE06 is made self-consistent with spin–orbit coupling, there is still no gap.", "The remaining notes are on the crystal's structure and ground state.", "The crystal lies 32 meV per atom above another structure of this formula, one from our own calculations in space group C2/m."]}, "run_times": {"this_property": ["HSE06 single point with band energies (10 atoms, 72 k-points, bands at 6 k-points): 22 s on 32 vCPUs (AMD EPYC).", "r²SCAN+SOC single point with band energies (10 atoms, 120 k-points, with a search for the band edges over many further k-points): 37 s on 16 vCPUs (AMD EPYC).", "HSE06+SOC single point with band energies (10 atoms, 72 k-points, bands at 3 k-points): 2.6 min on 32 vCPUs (Intel Xeon).", "r²SCAN single point (10 atoms, 40 k-points): 8 s on 4 vCPUs (Intel Xeon).", "r²SCAN single point (10 atoms, 350 k-points): 15 s on 16 vCPUs (AMD EPYC).", "r²SCAN single point with band energies (10 atoms, 192 k-points, bands at 469 k-points): 16 s on 16 vCPUs (AMD EPYC).", "Together these used 1.9 vCPU-hours."]}}